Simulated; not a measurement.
{"formula": "InGa3O6", "space_group": "Cm", "property": "point defect", "of": {"defect": "O vacancy", "site": ["O", "2a", 0.3065, 0, 0.4133]}, "method": {"name": "HSE06 supercell at one k-point, with the atoms held where r²SCAN left them after a search in PBEsol, and corrected for its size", "program": "VASP 6.6.1, with our DFT code for the band gap and the permittivities, and pydefect 0.10.1 for the correction", "known_error": "Seven anion vacancies' levels were 0.5 eV from measured ones on average."}, "notes": ["Charges from +2 to 0 were calculated, in a supercell of 90 atoms whose images lie 9.5 Å apart. There, at one mean-value k-point, away from Γ, VASP relaxed ten defect structures with PBEsol, and then, with r²SCAN, the best at each charge that the defect held. A relaxation stops, often at its first step in the second functional, once it is predicted to gain under 4 meV more in the first or 8 meV in the second, and that gain is counted. One that runs out of steps may have up to 50 meV left. The size correction (after Kumagai and Oba) uses a static permittivity of 10.1 to 19.0 by axis. Of three sites it is on the one that is lowest at a charge of +2, by 0.74 and 1.85 eV in PBEsol. Its other charges were started only there, and on another site its levels may differ. Of the six sites that O has, only three were calculated.", "Only the nearest neighbours are listed, so longer bonds may be left out.", "The remaining notes are on the crystal's structure and ground state.", "The gap of an oxide of Zn, Cd, In or tetravalent Sn in r²SCAN is often half the real one."], "caution": "Some of these results are doubtful; see the notes after them.", "values": {"host_band_gap_eV": 3.35, "stable_charges": [2, 0], "further_charges_may_be_stable": true, "transition_levels": [{"charges": "+2/0", "above_valence_band_eV": 3.01, "below_conduction_band_eV": 0.34}]}, "structure": {"cell": {"a": 11.506, "b": 3.174, "c": 6.763, "beta": 109.02}, "sites": [["In", "2a", 0, 0, 0], ["Ga", "2a", 0.2506, 0, 0.656], ["Ga", "2a", 0.4943, 0, 0.5226], ["Ga", "2a", 0.7876, 0, 0.2452], ["O", "2a", 0.3602, 0, 0.9164], ["O", "2a", 0.3065, 0, 0.4133], ["O", "2a", 0.6669, 0, 0.5822], ["O", "2a", 0.6329, 0, 0.074], ["O", "2a", 0.9572, 0, 0.291], ["O", "2a", 0.9924, 0, 0.6826]], "relaxed_in": "r²SCAN", "starting_structure": "a calculated one from the Alexandria database"}, "ground_state": {"method": "r²SCAN", "program": "our DFT code", "energy_above_hull_meV_per_atom": 96, "magnetic_order": "none"}, "notes_on_the_results": {"notes": ["The perfect crystal gains by a distortion that a defect or a carrier set off in another calculation, so it is probably unstable at 0 K, and these numbers are for the undistorted form.", "VASP then ran HSE06 on two of the defect's structures and on the perfect cell, with the atoms held. Those are the states that were stable in r²SCAN or might become so, and the hybrid hasn't tested any other charge. The valence-band top is the perfect cell's highest level, moved by r²SCAN's step from its k-point to the true top, and the gap of 3.3 eV is HSE06's by our DFT code.", "As the Fermi level rises through the gap, the defect's charge goes from +2 to 0. (+2/0) lies 3.01 eV above the valence-band top and 0.34 eV below the conduction-band bottom. It takes more than one electron at once (negative U), and there the charge +1 lies 0.26 eV higher by a hydrogen-like estimate. No negative state was found to be stable in the gap.", "Counting from the valence-band top, the study from r²SCAN's energies, in the same gap, has (+2/0) at 2.99 eV.", "At a charge of +2, one Ga atom nearby moves 1.4 Å away from the site, and then has 4 O at 1.83 to 1.96 Å, while 2 other Ga atoms move 0.8 to 0.9 Å away from the site. At a charge of 0, one O atom nearby moves 1.1 Å, to lie between two empty sites, and then has 2 Ga at 1.95 Å and 1 In at 2.19 Å, while one other O atom moves 0.7 Å away from the site.", "No run was made at a negative charge, since the search stops where PBEsol shows no level of the defect's own for more electrons, so such a state isn't ruled out.", "HSE06 often makes so wide a gap too narrow, by a few tenths of an eV or, in the widest, by over 2 eV, so levels may lie further from one edge or both than is given, and one just inside the true gap may be missed.", "The remaining notes are on the crystal's structure and ground state.", "The crystal's relaxation moved far from the starting structure."]}, "run_times": {"this_property": ["Our DFT code, r²SCAN single point (10 atoms, 96 k-points): 8 s on 4 vCPUs (AMD EPYC).", "Our DFT code, HSE06 single point with band energies (10 atoms, 96 k-points, bands at 3 k-points): 15 min on 16 vCPUs (AMD EPYC).", "Our DFT code, r²SCAN single point with band energies (10 atoms, 225 k-points, bands at 4 k-points): 11 s on 4 vCPUs (AMD EPYC).", "Our DFT code, r²SCAN DFPT Γ-point phonons, permittivity and Born charges with their ground state (10 atoms, 135 k-points, further k-points of its own for the field's response): 41 s on 16 vCPUs (AMD EPYC).", "pydefect, finite-size charge corrections, 8 runs: 2 to 4 s each on 4 vCPUs, summing to 26 s.", "Its runs, timed or not, include those on the perfect crystal, and the semilocal search for the defect's structures."]}}